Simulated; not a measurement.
{"formula": "Ba3Sc2TaO9", "space_group": "P-3m1", "property": "surface energy and work function", "of": {"face": "(0 0 0 1)", "terminations": ["half a plane of Sc, with Ba at 1.15 Å beneath it as cut", "half a plane of Sc, with BaO3 at 1.22 Å beneath it as cut"]}, "method": {"name": "r²SCAN on a slab", "program": "dft", "known_error": "In our r²SCAN tests on four faces of Fe and Ni, work functions were 0.25 to 1.0 eV too low, and Fe's mean surface energy matched measurement; other magnets' are untested."}, "notes": ["The slab was started in the crystal's magnetic order, and no other was tried at the face.", "The surface stress is rough: in our test on one face of a metal, it went from 0.8 to 1.9 N/m with the mesh and the thickness.", "The cut leaves half of one plane on each side, and a face that ends in a whole plane can have very different values.", "The cut breaks 20.3 Ba–O (2.91 to 2.95 Å) and 10.1 Sc–O (2.08 to 2.14 Å) bonds per nm², for the two new faces together.", "The slab's two sides differ, so its energy and stress are their means, and any pair of numbers is in the order of the terminations.", "The slab is bare and stoichiometric. A learned potential (PET-OMat) chose its cut and starting positions, from which r²SCAN relaxed it, with its middle held. A reconstruction may have been missed, and no other thickness was tried.", "The values leave out spin–orbit coupling.", "The remaining notes are on the crystal's structure and ground state.", "r²SCAN can give a metal moments that are too large, or that the real one lacks, and can choose the wrong order."], "caution": "The crystal's structure or ground state is in some doubt; see the notes after the results.", "values": {"mean_surface_energy_J_per_m2": 1.57, "work_function_eV": [3.52, 3.65], "mean_tensile_surface_stress_averaged_over_directions_N_per_m": -0.1, "outer_atoms_move_out_from_slab_middle_A": [{"Sc": -0.34}, {"Sc": -0.34}]}, "structure": {"cell": {"a": 5.843, "c": 7.201}, "sites": [["Ba", "1a", 0, 0, 0], ["Ba", "2d", "1/3", "2/3", 0.3292], ["Sc", "2d", "1/3", "2/3", 0.8308], ["Ta", "1b", 0, 0, 0.5], ["O", "3e", 0.5, 0, 0], ["O", "6i", 0.1612, 0.8388, 0.6593]], "relaxed_in": "r²SCAN", "starting_structure": "a calculated one from the Alexandria database", "slab": {"atoms": 60, "thickness_A": 14.4, "surface_cell": {"a": 5.84, "b": 10.12, "gamma": 90.0}}}, "ground_state": {"method": "r²SCAN", "program": "dft", "energy_above_hull_meV_per_atom": 31, "magnetic_order": "ferromagnetic", "kind_of_order_is_decided_in_this_method": false}, "notes_on_the_results": {"notes": ["Another cut of this face gives 1.57 J/m², as the mean of its two sides.", "The remaining notes are on the crystal's structure and ground state.", "The magnetic order is undecided, since the lowest states are too close to rank with confidence.", "The ground state's Fermi level lies about 0.2 eV below a gap of about 3.7 eV, with 1 hole between them for every 15 atoms. The crystal's carriers and moments are those of holes in its anions' p bands. A functional without exact exchange spreads such holes too far, and so can a hybrid on the same symmetric structure. A real crystal would probably trap them, on single anions or in bonds between two, and not be a magnetic metal."]}, "run_times": {"this_property": ["The learned potential PET-OMat, first guess at the structure, which DFT may not use (15 atoms): 9 s on 4 vCPUs (AMD EPYC).", "The learned potential PET-OMat, screening and relaxations of candidate slabs, 3 runs (at most 96 atoms): from 92 s (1 face) to 4.2 min (12 faces) on 16 vCPUs (AMD EPYC), summing to 8.0 min.", "r²SCAN relaxation in a fixed cell, 6 runs (spin-polarised, cell with vacuum): from 2.1 min (30 atoms, 49 k-points, 10 steps) to 27 min (90 atoms, 20 k-points, 11 steps) on 16 vCPUs (Intel Xeon), summing to 62 min.", "r²SCAN single point, 11 runs (spin-polarised): from 24 s (15 atoms, 900 k-points) to 16 min (90 atoms, 40 k-points, cell with vacuum) on 16 vCPUs (Intel Xeon), summing to 53 min.", "Together these used 33 vCPU-hours.", "These runs were for 6 cuts of its faces together."]}}